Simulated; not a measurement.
{"formula": "BaIrGa3", "space_group": "Pm-3m", "property": "orbital make-up of the electronic states", "method": {"name": "r²SCAN, with Löwdin's projections of the states", "program": "our DFT code", "known_error": "In our tests on 61 crystals, our DFT code and VASP agreed within 0.05 eV on a centre and 1 point on a share nine times in ten, but another choice of orbitals often changes a share by 10 to 60% of itself, and typically moves a centre by 0.1 eV, or by 0.3 for an early metal's d and 0.7 for a metal's p."}, "notes": ["Our DFT code projects the states on free atoms' orbitals, made orthogonal by Löwdin's method, and our own script averages over energy, so counts and shares are approximate.", "A shell's centre is the mean energy of the middle 80% of its filled states, over all its element's atoms, and its marks are the means around their 10% and 90% points. Its count includes its share of the bonds, so a formally empty shell has one too.", "Energies are from the Fermi level, and states are counted down to −12 eV, or −17 for Ba 5p, Ga 4s and Ga 4p. A shell may have gaps between its marks, so its centre is a mean and needn't be a level. Weight in a distant band can pull a mark far out, and the centre too.", "Densities of states are of both spins, and are converged to about 5%, except beside narrow peaks and in dips. Those at the Fermi level are averaged over about 0.1 eV, so beside a steep edge they take in its tail.", "The rest of the states lies in shells that aren't named, such as most elements' outer s, or in no orbital, as between the atoms. Most metals' empty p shells aren't projected on, so their neighbours' counts and shares take in part of that weight.", "The empty d shell of Ba is projected on for the shares, and not for the counts.", "The d shell of Ba is wide enough to take in part of the neighbours' states, so its weight at the Fermi level can be too high.", "These states are calculated without spin–orbit coupling, which would split Ba 5p and Ir 5d."], "caution": "The crystal's structure or ground state is in some doubt; see the notes after the results.", "structure": {"cell": {"a": 4.848}, "sites": [["Ba", "1a", 0, 0, 0], ["Ir", "1b", 0.5, 0.5, 0.5], ["Ga", "3c", 0, 0.5, 0.5]], "relaxed_in": "r²SCAN", "starting_structure": "a calculated one from the Alexandria database"}, "values": {"filled_shells": {"Ba 5p": {"electrons_per_atom": 5.9, "centre_eV": -14.36, "lower_mark_eV": -14.5, "upper_mark_eV": -13.4}, "Ir 5d": {"electrons_per_atom": 8.1, "centre_eV": -4.31, "lower_mark_eV": -6.3, "upper_mark_eV": -2.6}, "Ga 4s": {"electrons_per_atom": 1.3, "centre_eV": -7.2, "lower_mark_eV": -9.3, "upper_mark_eV": -4.6}, "Ga 4p": {"electrons_per_atom": 2.1, "centre_eV": -3.69, "lower_mark_eV": -8.9, "upper_mark_eV": -0.8}}, "states_at_the_fermi_level_per_eV_per_atom": 0.27, "mean_states_per_eV_per_atom_in_ranges_from_the_fermi_level": {"−1.5 to 0 eV": 0.28, "−0.3 to 0 eV": 0.16, "0 to 0.3 eV": 0.51, "0 to 1.5 eV": 0.73}, "shares_at_the_fermi_level_percent": {"Ga 4p": 39, "Ir 5d": 28, "Ba 5d": 24, "Ga 4s": 3, "the rest": 6}, "states_at_the_fermi_level_per_eV_per_atom_of_its_element": {"Ba 5d": 0.31, "Ir 5d": 0.38, "Ga 4s": 0.014, "Ga 4p": 0.17}}, "ground_state": {"method": "r²SCAN", "program": "our DFT code", "energy_above_hull_meV_per_atom": 60, "magnetic_order": "none"}, "notes_on_the_results": {"notes": ["Within 1.5 eV of the Fermi level the density of states, per eV and atom and averaged over about 0.1 eV, is highest (1.06) at +0.45 eV. It stays above half of that from +0.18 to +1.03 eV. Within 1.5 eV of the Fermi level it is lowest (0.086) at the lower end of that range.", "The remaining notes are on the crystal's structure and ground state.", "Another structure of this formula, one from OQMD in space group Imma, lies 60 meV per atom below the crystal."]}, "run_times": {"this_property": ["Our DFT code, r²SCAN single point with density of states, 2 runs (5 atoms, 8×8×8 k-mesh, 14×14×14 k-mesh for the density of states): 30 to 31 s each on 4 vCPUs (Intel Xeon).", "Of these, the runs added for the analysis of the shells (methods run: r²SCAN) used 2.0 vCPU-minutes.", "Of these, the runs added for the analysis of the Fermi level (methods run: r²SCAN) used 2.1 vCPU-minutes.", "A calculation may also rest on runs that weren't added for it."]}}